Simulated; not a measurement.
{"formula": "Hf2Rh5Pt", "space_group": "Pbam", "property": "optical response and colour of a metal", "method": {"name": "r²SCAN", "program": "dft", "known_error": "In our tests on 21 metals, its reflectance near 633 nm missed the measured one by 4 percentage points in the median, but by 19 to 28 in copper, TiN and AuAl₂, and in an earlier test by 38 in VN."}, "notes": ["The spectrum is that of independent particles, without local fields or spin–orbit coupling. The free electrons' damping isn't calculated, but taken as 0.1 eV. The transitions between bands are smeared by 0.1 eV, and their lifetimes, which would smooth peaks and dips, are left out.", "A reflectance is a flat surface's at normal incidence, and the colour is that of its mirror reflection in daylight. They and ε are means over polarisations. The film is free-standing and has that mean ε, and the sunlight is AM1.5G. The sphere is far smaller than the wavelength, and a value for a range is a mean over photon energy. The dip is the lowest clear local minimum from 390 to 750 nm, and its place is only rough.", "The lowest plasmon is taken as the first energy at which ε₁ rises through zero with an ε₂ under 2, or under 5 if that zero is sharp. The strongest peak of energy loss can lie far higher. Over 8 eV ε₁ often grazes zero, so the plasmon can be many eV wide, and another zero could have counted. Its energy hasn't been tested against measurement."], "values": {"unscreened_plasma_energy_of_free_electrons_eV": 5.3, "least_unscreened_plasma_energy_over_polarisations_eV": 5.15, "polarisation_of_plasmon_and_onset": "none, as they are those of the mean ε", "lowest_plasmon_eV": 10.27, "interband_onset_eV": null, "reflectance_percent": {"450 nm": 55, "550 nm": 38, "633 nm": 59, "650 nm": 62}, "permittivity_at_633_nm": {"ε1": -6.5, "ε2": 16}, "dip_in_reflectance": {"wavelength_nm": 550, "reflectance_percent": 38}, "interband_ε2": {"0.5 eV": 27, "0.75 eV": 33, "1 eV": 47, "1.25 eV": 39, "1.5 eV": 32, "2 eV": 14, "3 eV": 26, "5 eV": 11}, "plasmonic_quality_−ε1/ε2_at_633_nm": 0.41, "colour_CIELAB": {"L*": 72, "a*": 16, "b*": -11, "C*": 19}, "sunlight_absorbed_by_an_opaque_piece_percent": 40, "daylight_through_a_10_nm_film_percent": 33, "width_of_hyperbolic_range_eV": 0.0, "absorption_of_a_small_sphere_in_water_um2_per_um3": {"400 to 700 nm": 11, "700 to 1350 nm": 4.0}, "mean_interband_ε2_from_800_to_2500_nm": 37}, "structure": {"cell": {"a": 5.542, "b": 11.094, "c": 3.944}, "sites": [["Hf", "4g", 0.2434, 0.1272, 0], ["Rh", "2b", 0, 0, 0.5], ["Rh", "4g", 0.2477, 0.3746, 0], ["Rh", "4h", 0.0041, 0.7506, 0.5], ["Pt", "2d", 0, 0.5, 0.5]], "relaxed_in": "r²SCAN", "starting_structure": "a guess, made by putting other elements into another crystal's structure, and relaxing or resizing it with learned potentials"}, "ground_state": {"method": "r²SCAN", "program": "dft", "energy_above_hull_meV_per_atom": 0, "magnetic_order": "none"}, "notes_on_the_results": {"notes": ["The free electrons' plasma energy is 5.30 eV (5.6 along a, 5.1 along b and 5.2 along c). The mean ε₁ first rises through zero at 2.11 eV, but with an ε₂ of 12 that is too damped to count as a plasmon. The lowest zero that is sharp, or has little loss, is the plasmon at 10.27 eV.", "Up to 8 eV, the mean ε₂ of the transitions between bands has local peaks of 47 at 1.0 eV and 30 at 2.8 eV. It is already over 1 at 0.3 eV, the lowest energy that is looked at, so no onset is given. A clear window, in which it stays under 1 just above the plasmon, is looked for only where the plasmon lies under 5 eV.", "Between 0.5 and 5 eV, a small sphere of it in water absorbs with its most prominent peak at 2.08 eV, where its cross-section for each volume is 18 μm² per μm³ and ε is −1.6 + 12i for the polarisation that absorbs most. By 5 eV that cross-section has risen further, to 42. The sphere's plasmon needs ε₁ near −3.5 and a small ε₂.", "From 0.82 eV to 0.97 eV, ε₁ is negative for one polarisation and positive for another, and that is the widest of several such stretches. But to count as hyperbolic it has to be larger in size than ε₂ in both, and no such range is 0.05 eV wide. Within that stretch it comes nearest at 0.88 eV, where ε is 2.4 + 49i along a, 0.49 + 48i along b and −5.2 + 49i along c."]}, "run_times": {"this_property": ["r²SCAN single point with independent-particle optics (16 atoms, 252 k-points, 126-point k-mesh for the optics, 314 bands, k·p interpolation between the k-points): 18 min on 4 vCPUs (Intel Xeon)."]}}